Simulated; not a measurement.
{"formula": "CsIrF6", "space_group": "P-1", "property": "band gap", "method": {"name": "HSE06, without phonons or spin–orbit coupling", "program": "dft", "known_error": "In our one test on a magnet of a 4d or 5d metal HSE06's gap was about 2 eV wider than the measured one, and in 44 magnetic insulators of 3d metals it missed by 0.7 eV on average."}, "notes": ["Whether the gap is direct is judged in the zone of the magnetic cell, which is 4 times as large as the crystal's primitive cell and folds its bands.", "Spin–orbit coupling, which is left out, may change this gap.", "The remaining notes are on the crystal's structure and ground state.", "The magnetic orders were compared without spin–orbit coupling, which is strong on Ir, and can change which is lowest.", "r²SCAN can choose the wrong magnetic order, or give one to a crystal that really has none."], "caution": "The crystal's structure or ground state is in some doubt; see the notes after the results.", "values": {"band_gap_eV": 2.0, "gap_type": "direct", "least_direct_gap_eV": 2.0, "band_gap_with_spin_orbit_eV": null}, "structure": {"cell": {"a": 5.206, "b": 5.231, "c": 5.32, "alpha": 97.32, "beta": 96.11, "gamma": 96.87}, "sites": [["Cs", "1a", 0, 0, 0], ["Ir", "1h", 0.5, 0.5, 0.5], ["F", "2i", 0.1972, 0.586, 0.3212], ["F", "2i", 0.3135, 0.1948, 0.5768], ["F", "2i", 0.4261, 0.6902, 0.8082]], "relaxed_in": "r²SCAN", "starting_structure": "a calculated one from the Alexandria database"}, "ground_state": {"method": "r²SCAN", "program": "dft", "energy_above_hull_meV_per_atom": 0, "band_gap_eV": 0.49, "band_gap_with_spin_orbit_eV": 0.53, "magnetic_order": "antiferromagnetic", "kind_of_order_is_decided_in_this_method": false}, "notes_on_the_results": {"notes": ["HSE06 with spin–orbit coupling isn't set up here for magnets. The change that the coupling makes in r²SCAN would leave a gap of 2.05 eV, but what it does to this partly filled shell there needn't hold in HSE06.", "The remaining notes are on the crystal's structure and ground state.", "The crystal's relaxation began in space group R-3m with 8 atoms in the primitive cell, and didn't keep that symmetry.", "The magnetic order is undecided, since the lowest states are too close to rank with confidence.", "The gap depends on the order: in r²SCAN and on the same k-points, another state, with a net moment of 2.0 μB per formula unit, has a gap that is 0.10 eV narrower.", "By the formula's charges, its Ir has four 5d electrons, and in an octahedron spin–orbit coupling usually leaves such an ion with no moment (J = 0). So the real crystal may well have no moments on Ir, and no order of them. In our tests K₂OsBr₆ and Ba₂YIrO₆ kept their moments even with the coupling, though both are really non-magnetic (Warzanowski et al., doi:10.1103/PhysRevB.108.125120, 2023; and Hammerath et al., arXiv:1707.06027, 2017)."]}, "run_times": {"this_property": ["HSE06 single point with band energies (32 atoms, 18 k-points, bands at 7 k-points, spin-polarised): 2.0 min on 32 vCPUs (Intel Xeon)."]}}